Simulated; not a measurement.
{"formula": "YPtSi3", "space_group": "I4mm", "property": "Bader charges", "method": {"name": "r²SCAN, with Bader's analysis of the density", "program": "our DFT code", "known_error": "In our tests on over 100 crystals, our DFT code's and VASP's mean charges of an element differed by 0.01 e in the median, and by about 0.3 e at most, in perchlorates, where our DFT code's match a calculation with all the electrons."}, "notes": ["Sites are numbered by element in the order of the structure's list, and are given only where an element's atoms differ by 0.05 e or more.", "A Bader charge is not an oxidation state: in a salt it's usually smaller, and in an alloy it also counts how the atoms share the space.", "Our own script averages the atoms' charges, and gives any maximum of the density on a bond between two like atoms of a non-metal or metalloid to those atoms.", "Electrons between the atoms, as in an electride, count as an atom's unless the density has a maximum there.", "The values leave out spin–orbit coupling."], "caution": "The crystal's structure or ground state is in some doubt; see the notes after the results.", "values": {"mean_charges_e": {"Y": 1.78, "Pt": -2.32, "Si": 0.18}, "charges_of_unlike_sites_e": {"Si1": -0.14, "Si2": 0.34}, "mean_basin_volumes_Å3": {"Y": 15.2, "Pt": 25.9, "Si": 15.1}}, "structure": {"cell": {"a": 4.251, "c": 9.562}, "sites": [["Y", "2a", 0, 0, 0], ["Pt", "2a", 0, 0, 0.3538], ["Si", "2a", 0, 0, 0.6001], ["Si", "4b", 0, 0.5, 0.2361]], "relaxed_in": "r²SCAN", "starting_structure": "a calculated one from the Alexandria database"}, "ground_state": {"method": "r²SCAN", "program": "our DFT code", "energy_above_hull_meV_per_atom": 75, "magnetic_order": "none"}, "notes_on_the_results": {"notes": ["The remaining notes are on the crystal's structure and ground state.", "Another structure of this formula, one built by analogy in space group Cmmm, lies 36 meV per atom below the crystal."]}, "run_times": {"this_property": ["Our DFT code, r²SCAN single point with Bader charges (5 atoms, 1,024 k-points): 21 s on 4 vCPUs (Intel Xeon)."]}}